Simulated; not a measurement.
{"reaction": "WF2(OH)4 → WF2(OH)3 + OH", "what": "Loss of OH from difluorotetrahydroxotungsten as a radical, in the gas", "ligands": {"OH": "hydroxo"}, "about": "Each species is calculated as one uncharged molecule in vacuum, in its lowest form found, whatever its form in a real solid, liquid or vapour. Molecules are chosen to fill series, and some have never been made.", "series": ["Loss of OH from W(OH)ₙF₆₋ₙ as a radical, in the gas"], "method": {"program": "The DFT code, in Gaussian basis sets, with all electrons and scalar relativity (X2C).", "structures": "Shapes, conformers and spins were searched with the learned potential OrbMol-v2. The lowest few of each spin were then relaxed in PBE0-D3(BJ), which also gave the harmonic vibrations. That used x2c-TZVPPall on C and H, and the energies' basis on other atoms.", "energies": "Single points on those structures, each with a search for lower electronic states, in x2c-TZVPPall (quadruple zeta from K on) with added diffuse functions, and with no counterpoise correction. Open shells are unrestricted, and so is a singlet where that lowers it. Each species has the spin that is lowest in ωB97M-V, which is the main method. ωB97M(2) is a double hybrid. Its second-order term can fail badly for a partly filled d shell, above all in the first row.", "CCSD(T)": "On restricted Hartree–Fock orbitals, in x2c-TZVPPall, plus MP2's change on going to x2c-QZVPPall with added diffuse functions. Hf to Hg instead have cc-pwCVTZ-PP and cc-pwCVQZ-PP, with core potentials. The valence is correlated, with any shells just under it, and the rest is frozen. It isn't extrapolated to a complete basis.", "thermal_terms": "An ideal gas at 1 bar, of rigid rotors with PBE0-D3(BJ)'s unscaled harmonic vibrations. The entropy of modes under about 100 cm⁻¹ is damped by Grimme's formula. Only one conformer counts, so entropies and free energies of floppy molecules are rough. All the methods share these terms, and the spin–orbit shift.", "charges_and_bond_orders": "Intrinsic charges and spin populations come from the DFT code's own form of intrinsic atomic orbitals, and bond orders are Wiberg–Mayer indices in similar orbitals.", "spin_orbit_coupling": "Its shift is that of self-consistent two-component PBE0, in a triple-zeta basis with spin–orbit core potentials on heavy atoms. A light degenerate radical has its first-order lowering instead, and a free F, Cl or Br atom has its hydride's shift plus that lowering (an atom's from the DFT code's built-in PBE atom)."}, "check_against_measurements": "This reaction counts as unchecked, as the check had too few cases like it. On 30 measured transition metals' bond enthalpies (nearly all to F, Cl or methyl, and none of them to Zr or Hf), ωB97M-V is off by a mean of 18 kJ/mol (4.8%), and passes the marks that were set beforehand.", "check_of_the_search": "Of 139 random reactions that were searched again, with 2.5 times the effort and other random starts, 0 of 263 species and 2 of 32 saddles came out over 4 kJ/mol lower. The largest fall in a barrier was 41 kJ/mol (13%). The reaction enthalpies moved by a mean of 0.1 kJ/mol (0.04%). That leaves out 1 whose repeat hadn't ended.", "products_less_reactants": {"enthalpy_at_298_K_kJ_per_mol": {"ωB97M-V": 341.2, "PBE0-D3(BJ)": 345.8, "r²SCAN-D4": 375.5, "ωB97M(2)": 355.2, "CCSD(T)": 352.4}, "agreement": "The 5 values agree on its sign. They span 34 kJ/mol, or 10% of ωB97M-V's.", "its_parts_kJ_per_mol": {"ωB97M-V electronic energy": 352.6, "spin–orbit shift": -3.8, "PBE0-D3(BJ) zero-point energy": -12.1, "heating to 298 K": 4.5}, "PBE0-D3(BJ)_entropy_at_298_K_J_per_mol_K": 161, "ωB97M-V_Gibbs_energy_at_1_bar_kJ_per_mol": {"298 K": 293, "500 K": 261, "700 K": 229}, "D3(BJ)_dispersion's_part_of_PBE0's_value_kJ_per_mol": 5.3}, "the_broken_bond_in_PBE0-D3(BJ)": {"ligand": "OH", "distances_Å": {"W–O": 1.906}, "bond_order": 0.88, "relaxed_force_constant_N_per_m": 294, "ligand's_intrinsic_charge_e": -0.36, "ligand's_Bader_charge_e": -0.54, "electronic_energy_to_part_the_unrelaxed_fragments_kJ_per_mol": 462, "their_relaxation_afterwards_kJ_per_mol": {"the rest": -104, "the ligand": 0}}, "ceilings_on_the_rate": {"method": "A rough ceiling, as no path was searched: the equilibrium constant, times the rate at which the two products would rejoin if every collision of hard spheres 5 Å across did so, and at most kT/h. A barrier to rejoining, a change of spin or the need to line up makes the real rate lower, perhaps by powers of ten. It's the forward rate alone, in the high-pressure limit, so a small molecule at a reactor's pressure can be far slower, and a surface far faster. The rates aren't checked against measurements, and an error of 10 kJ/mol changes one 8-fold at 300 °C. The methods share their entropies, whose error can be tenfold too, and isn't in the spread.", "200 °C": {"log10_of_the_rate_per_s": {"ωB97M-V": -19.3, "PBE0-D3(BJ)": -19.8, "r²SCAN-D4": -23.1, "ωB97M(2)": -20.8, "CCSD(T)": -20.5}, "spread_across_methods_in_powers_of_ten": 3.8, "in_ωB97M-V": {"set_by": "the products' parting", "ΔH_kJ_per_mol": 340, "log10_of_the_prefactor_of_exp(−ΔH/RT)_per_s": 18.3}}, "300 °C": {"log10_of_the_rate_per_s": {"ωB97M-V": -12.8, "PBE0-D3(BJ)": -13.2, "r²SCAN-D4": -15.9, "ωB97M(2)": -14.0, "CCSD(T)": -13.8}, "spread_across_methods_in_powers_of_ten": 3.1, "in_ωB97M-V": {"set_by": "the products' parting", "ΔH_kJ_per_mol": 339, "log10_of_the_prefactor_of_exp(−ΔH/RT)_per_s": 18.1}}, "400 °C": {"log10_of_the_rate_per_s": {"ωB97M-V": -8.2, "PBE0-D3(BJ)": -8.6, "r²SCAN-D4": -10.9, "ωB97M(2)": -9.3, "CCSD(T)": -9.1}, "spread_across_methods_in_powers_of_ten": 2.7, "in_ωB97M-V": {"set_by": "the products' parting", "ΔH_kJ_per_mol": 338, "log10_of_the_prefactor_of_exp(−ΔH/RT)_per_s": 18.0}}}, "species": [{"species": "WF2(OH)4", "name": "difluorotetrahydroxotungsten", "formula": "H4F2O4W", "spin": "singlet", "starts_relaxed": {"by the learned potential": 36, "by DFT, until clearly higher": 3}, "in_PBE0-D3(BJ)": {"bonds_to_the_centre": [{"ligand": "F", "count": 2, "distances_Å": {"W–F": 1.887}, "bond_order": 0.68, "relaxed_force_constant_N_per_m": 358, "ligand's_intrinsic_charge_e": -0.51}, {"ligand": "OH", "count": 1, "distances_Å": {"W–O": 1.906}, "bond_order": 0.88, "relaxed_force_constant_N_per_m": 294, "ligand's_intrinsic_charge_e": -0.36}, {"ligand": "OH", "count": 1, "distances_Å": {"W–O": 1.854}, "bond_order": 1.03, "relaxed_force_constant_N_per_m": 424, "ligand's_intrinsic_charge_e": -0.26}, {"ligand": "OH", "count": 1, "distances_Å": {"W–O": 1.866}, "bond_order": 0.98, "relaxed_force_constant_N_per_m": 394, "ligand's_intrinsic_charge_e": -0.29}, {"ligand": "OH", "count": 1, "distances_Å": {"W–O": 1.881}, "bond_order": 0.97, "relaxed_force_constant_N_per_m": 342, "ligand's_intrinsic_charge_e": -0.3}], "angles_degrees": {"F–W–F": [85], "F–W–O": [81, 84, 85, 87, 98, 99, 166], "O–W–O": [83, 90, 93, 96, 102, 167]}, "centre's_charge_e": {"intrinsic": 2.22, "Bader": 3.36}, "dipole_moment_D": 0.89, "highest_filled_level_eV": -9.43, "orbital_gap_eV": 6.56, "zero_point_energy_kJ_per_mol": 157.1, "entropy_at_298_K_J_per_mol_K": 409, "strongest_harmonic_infrared_bands_[cm⁻¹,km/mol]": [[632, 328], [644, 366], [686, 399], [3893, 436], [3901, 187]], "atoms_Å": "W 0.000 0.000 0.000; F 0.941 1.562 -0.487; F 0.049 -0.410 -1.847; O 1.739 -0.774 0.107; H 2.459 -0.348 -0.361; O -0.533 -1.647 0.664; H 0.080 -2.340 0.920; O -0.173 0.825 1.665; H -0.052 1.765 1.808; O -1.723 0.586 -0.476; H -2.036 0.480 -1.377"}}, {"species": "WF2(OH)3", "name": "difluorotrihydroxotungsten", "formula": "H3F2O3W", "spin": "doublet", "⟨S²⟩_in_ωB97M-V": 0.753, "starts_relaxed": {"by the learned potential": 40, "by DFT, until clearly higher": 4}, "in_PBE0-D3(BJ)": {"bonds_to_the_centre": [{"ligand": "F", "count": 1, "distances_Å": {"W–F": 1.83}, "bond_order": 0.8, "relaxed_force_constant_N_per_m": 494, "ligand's_intrinsic_charge_e": -0.45}, {"ligand": "F", "count": 1, "distances_Å": {"W–F": 1.932}, "bond_order": 0.6, "relaxed_force_constant_N_per_m": 341, "ligand's_intrinsic_charge_e": -0.57}, {"ligand": "OH", "count": 2, "distances_Å": {"W–O": 1.868}, "bond_order": 1.01, "relaxed_force_constant_N_per_m": 445, "ligand's_intrinsic_charge_e": -0.32}, {"ligand": "OH", "count": 1, "distances_Å": {"W–O": 1.889}, "bond_order": 0.98, "relaxed_force_constant_N_per_m": 430, "ligand's_intrinsic_charge_e": -0.34}], "angles_degrees": {"F–W–F": [94], "F–W–O": [84, 85, 98, 120, 122, 168], "O–W–O": [88, 90, 117]}, "centre's_charge_e": {"intrinsic": 2.02, "Bader": 2.91}, "centre's_intrinsic_spin_population": 0.89, "dipole_moment_D": 1.32, "highest_filled_level_eV": -6.08, "orbital_gap_eV": 3.53, "zero_point_energy_kJ_per_mol": 122.5, "entropy_at_298_K_J_per_mol_K": 386, "strongest_harmonic_infrared_bands_[cm⁻¹,km/mol]": [[689, 153], [712, 343], [778, 143], [881, 161], [3801, 183]], "atoms_Å": "W 0.000 0.000 0.000; F 0.921 -0.094 1.578; F -0.378 -1.894 -0.051; O -1.858 0.183 -0.069; H -2.327 -0.659 -0.017; O 0.879 -0.290 -1.634; H 0.937 -1.223 -1.873; O 0.188 1.856 -0.297; H 0.845 2.182 -0.919"}}, {"species": "OH", "name": "hydroxyl radical", "formula": "HO", "smiles": "[OH]", "spin": "doublet", "⟨S²⟩_in_ωB97M-V": 0.753}], "run_times": ["search over shapes, conformers and spins, with the learned potential OrbMol-v2, 3 runs (2 to 11 atoms): 14 to 67 s each on 4 vCPUs (AMD EPYC, Intel Xeon).", "PBE0-D3(BJ) relaxations and vibrations, in the DFT code (11 atoms): 430 s on 8 vCPUs (AMD EPYC).", "single points in four functionals, with PBE0's charges and bond orders, in the DFT code (11 atoms): 96 s on 8 vCPUs (AMD EPYC).", "PBE0-D3(BJ) relaxations and vibrations, in the DFT code, 2 runs (2 to 9 atoms): 5 to 1,860 s each on 4 vCPUs (AMD EPYC).", "single points in four functionals, with PBE0's charges and bond orders, in the DFT code, 2 runs (2 to 9 atoms): 8 to 180 s each on 4 vCPUs (AMD EPYC).", "PBE0 single points without and with spin–orbit coupling, in the DFT code, 3 runs (2 to 11 atoms): 4 to 64 s each on 4 vCPUs (AMD EPYC).", "CCSD(T) in a triple-zeta basis, and MP2 in a quadruple-zeta one, in the DFT code, 2 runs (9 to 11 atoms): 165 to 524 s each on 16 vCPUs (AMD EPYC).", "CCSD(T) in a triple-zeta basis, and MP2 in a quadruple-zeta one, in the DFT code (2 atoms): 3 s on 4 vCPUs (AMD EPYC).", "PBE0-D3(BJ) single points of the two unrelaxed fragments, in the DFT code (9 atoms): 24 s on 4 vCPUs (AMD EPYC)."]}